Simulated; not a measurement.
{"formula": "La4BiAsTe2", "space_group": "P2/m", "property": "optical response and colour of a metal", "method": {"name": "r²SCAN+rVV10", "program": "dft", "known_error": "In our tests on 21 metals, its reflectance near 633 nm missed the measured one by 4 percentage points in the median, but by 19 to 28 in copper, TiN and AuAl₂, and in an earlier test by 38 in VN."}, "notes": ["The spectrum is that of independent particles, without local fields or spin–orbit coupling. The free electrons' damping isn't calculated, but taken as 0.1 eV. The transitions between bands are smeared by 0.1 eV, and their lifetimes, which would smooth peaks and dips, are left out.", "A reflectance is a flat surface's at normal incidence, and the colour is that of its mirror reflection in daylight. They and ε are means over polarisations. The film is free-standing and has that mean ε, and the sunlight is AM1.5G. The sphere is far smaller than the wavelength, and a value for a range is a mean over photon energy.", "r²SCAN+rVV10 misplaces the f levels of La, so the transitions from or to them are unreliable.", "The lowest plasmon is taken as the first energy at which ε₁ rises through zero with an ε₂ under 2, or under 5 if that zero is sharp. The strongest peak of energy loss can lie far higher."], "values": {"unscreened_plasma_energy_of_free_electrons_eV": 3.35, "least_unscreened_plasma_energy_over_polarisations_eV": 3.22, "polarisation_of_plasmon_and_onset": "none, as they are those of the mean ε", "lowest_plasmon_eV": 1.25, "interband_onset_eV": null, "width_of_clear_window_above_plasmon_eV": 0.0, "reflectance_percent": {"450 nm": 32, "550 nm": 30, "633 nm": 28, "650 nm": 27}, "permittivity_at_633_nm": {"ε1": 8.3, "ε2": 4.6}, "interband_ε2": {"0.5 eV": 12, "0.75 eV": 5.8, "1 eV": 2.3, "1.25 eV": 1.2, "1.5 eV": 1.3, "2 eV": 4.7, "3 eV": 8.2, "5 eV": 9.3}, "colour_CIELAB": {"L*": 61, "a*": -1, "b*": -4, "C*": 4}, "sunlight_absorbed_by_an_opaque_piece_percent": 64, "daylight_through_a_10_nm_film_percent": 53, "width_of_hyperbolic_range_eV": 0.0, "absorption_of_a_small_sphere_in_water_um2_per_um3": {"400 to 700 nm": 9.4, "700 to 1350 nm": 14}, "mean_interband_ε2_from_800_to_2500_nm": 3.8}, "structure": {"cell": {"a": 7.891, "b": 4.526, "c": 7.91, "beta": 109.16}, "sites": [["La", "2m", 0.2303, 0, 0.7307], ["La", "2n", 0.239, 0.5, 0.2598], ["Bi", "1a", 0, 0, 0], ["As", "1f", 0, 0.5, 0.5], ["Te", "1e", 0.5, 0.5, 0], ["Te", "1g", 0.5, 0, 0.5]], "relaxed_in": "r²SCAN+rVV10", "starting_structure": "a calculated one from the Alexandria database"}, "ground_state": {"method": "r²SCAN+rVV10", "program": "dft", "energy_above_hull_meV_per_atom": 20, "magnetic_order": "none"}, "notes_on_the_results": {"notes": ["The free electrons' plasma energy is 3.35 eV (3.4 along a, 3.4 along b and 3.2 perpendicular to the ab plane). With the transitions between bands, the lowest plasmon lies at 1.25 eV, where the mean ε₁ rises through zero and ε₂, with the free electrons' part, is 1.8.", "Up to 8 eV, the mean ε₂ of the transitions between bands has a local peak of 9.8 at 4.3 eV. It is already over 1 at 0.3 eV, the lowest energy that is looked at, so no onset is given. It is over 1 at the plasmon, so no clear window, in which it would stay under 1, opens there.", "Between 0.5 and 5 eV, a small sphere of it in water absorbs with its most prominent peak at 1.12 eV, where its cross-section for each volume is 50 μm² per μm³ and ε is −3.3 + 1.9i for the polarisation that absorbs most. The sphere's plasmon needs ε₁ near −3.5 and a small ε₂.", "From 5.56 eV to 5.98 eV, ε₁ is negative for one polarisation and positive for another. But to count as hyperbolic it has to be larger in size than ε₂ in both, and no such range is 0.05 eV wide. Within that stretch it comes nearest at 5.64 eV, where ε is −0.21 + 8.4i at 46° from a and 0.85 + 9.1i at 27° from c."]}, "run_times": {"this_property": ["r²SCAN+rVV10 single point with independent-particle optics (8 atoms, 240 k-points, 120-point k-mesh for the optics, 174 bands, k·p interpolation between the k-points): 56 s on 16 vCPUs (AMD EPYC)."]}}